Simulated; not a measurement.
{"defect": "interstitial O", "place": "5.4 Å into the amorphous La₂O₃ from interface 2, amorphous La₂O₃ over amorphous HfO₂", "stack": "amorphous La₂O₃ on amorphous HfO₂", "series": ["interstitial O in a stack of amorphous La₂O₃ on amorphous HfO₂, by its depth at interface 1, amorphous La₂O₃ under amorphous HfO₂"], "model": "The clean cell has 210 atoms and is 11.0 × 11.0 Å in the plane. It repeats 13 Å of amorphous La₂O₃ and 12 Å of amorphous HfO₂, with no vacuum. The periodic stack has 13 Å of amorphous La₂O₃ and 12 Å of amorphous HfO₂, with two abrupt interfaces and no hydrogen. Both glasses were melted and quenched together, with walls to keep their cations from mixing, on the learned potential NEP89, and then annealed on the learned potential PET-MAD, while a restraint kept the layers from polarising along the normal. This one was chosen from 8 that r²SCAN relaxed, by their energies, gaps, built-in fields and odd coordinations. r²SCAN aged it by keeping whichever of 280 local disturbances lowered it, and relaxed its atoms and its period at a fixed area. It is one model of many possible local structures.", "method": "Plane-wave PAW DFT in our DFT code, with waves that fade out about a cutoff of 510 eV and end at 561, the one k-point (¼, ¼, ¼) and 0.01 eV of Gaussian smearing. The meta-GGA r²SCAN and the screened hybrid HSE06 each relaxed all the atoms, at a fixed lattice. The learned potential PET-MAD, which knows no charge, relaxed 106 starts near this site and proposed 32 forms. Rough neutral single points, and then the relaxed states' orbitals, suggested which charges could be stable with the Fermi level between about -0.3 and 5.0 eV on HSE06's scale below. No charge past ±4 was tried, nor past ±2 in a cell that differs from the clean one only by an O atom or an added H. r²SCAN relaxed the likeliest forms, and some that were built by rule, with the charge +2, +1, 0, −1 or −2. In each charge that it held, it also relaxed any new form among the lowest two that another learned potential found from those forms and 32 or more distortions. That search had two rounds, whose starts and forms are counted together, repeats included. The second had more and other distortions, and handed up to twice as many forms to r²SCAN. HSE06 relaxed the lowest of them and further starts, with the charge +2, +1, 0, −1 or −2. Each charge's lowest state was then solved again, in every functional, with a free spin and a search for lower electronic states. A charge counts only if it stays at the defect. Its periodic images are removed by this study's own solution of Komsa and Pasquarello's model, with a Gaussian charge and a fitted dipole between layers of calculated permittivity, lined up at the far atoms. As a check, HSE06 relaxed each state again in a cell of twice the area, without that search. A layer's band edges are calculated apart, in the same functional on a k-mesh, and lined up by the potential at its inner atoms. They are the bulk material's, and lack a thin layer's confinement, though a monolayer's are those of the lone sheet. A crystal's have r²SCAN's shift from spin–orbit coupling, which nothing else has, and a glass's lie in the tails of its bands. No energy has vibrations or temperature.", "known_errors": "Against 10 measured levels of dangling bonds at Si and SiC under SiO₂, HSE06 was 0.58 eV off on average (28% of the gap). That failed our check, as it did no better between like cases than predicting no change. On Si its +1/0 levels were on average 0.31 eV too low (28%), and its 0/−1 levels 0.13 eV too high (12%). On SiC those of a C adatom over a second-layer C, which may not be the measured centre, were 2.01 eV too high (62%). Against 46 measured levels of main-group defects in bulk crystals, placed in the middle of such stacks' channels, HSE06 gave a value for 43, and was 0.13 eV off on average (7% of the gap). That missed our marks, but beat predicting no change between like cases. Against 24 measured levels of transition metals placed likewise, HSE06 was 0.18 eV off on average (13% of the gap). That passed our check. Against 9 measured levels in insulators, which are less surely assigned, HSE06 gave a value for 7, and was 0.54 eV off on average (8% of the insulator's calculated gap), mostly too low. That missed our marks, but beat predicting no change between like cases. Against 36 measured valence offsets at insulators, HSE06 was 0.73 eV off on average (36% of their size), mostly too low. That missed our marks, but beat predicting no change between like cases. HSE06's isotropic hyperfine couplings were a median of 22% from 9 measured ones. That missed our marks, but beat predicting no change between like cases. A 4×4 k-mesh moved r²SCAN's formation energies of seven defects by up to 0.03 eV (about 1%) in a stack on Si that is 12 Å wide, and a Si vacancy's by 0.18 eV (about 5%) in one of 11 Å. The search for forms had one round unless the method says two, and it can miss a lower one, above all in a glass. After one round, a harder search put some charge over 0.1 eV lower in r²SCAN in 18 of 70 random defects, by 0.55 eV on average (19% of those formation energies) and up to 1.3. After two, a third round did so in 8 of 50 others, by 0.47 eV on average (23% of those formation energies) and up to 1.0. A state with fewer than two unpaired electrons had our DFT code's light search for lower electronic states, and its standard one lowered none of 180 such states. In 139 defects, VASP's r²SCAN levels on the same structures differed by 0.02 eV on average (0.8% of the first layer's HSE06 gap).", "notes": ["In HSE06 these atoms have left their sites in the clean stack, by up to 2.0 Å: in charge +1, O51, O69 and O74; in charge 0 and −1, O51, O66 and O74; in charge −2, O51 and O74. The energies and levels of such a charge include that rearrangement.", "In charge +1 the atoms ended in different forms in HSE06 and r²SCAN, so part of their difference is one of structure.", "In HSE06's charge +1, 0, −1 and −2 the stack has rebonded well beyond the defect, and an atom over 5 Å away has moved by over 1 Å. Its energy and levels include that rearrangement.", "In HSE06's charge +2 two separate pairs of anions have bonded to each other (O38–O51 and O79–O211). A neutral interstitial makes one such peroxide, and the second takes the two holes. A level that makes it may be the stack's own, and the search reaches it beside only some defects.", "In HSE06's charge +1 the added atom has pushed one of the stack's own over 2 Å away. The place given is the added atom's, and the trap may lie several Å from it.", "In HSE06's charge +2, +1, 0, −1 and −2 the atoms that have moved or rebonded reach nearly or right across the cell, so that form may need its own periodic images. ", "A level within about 1 eV of an edge of amorphous La₂O₃ may be that of a carrier which the glass traps by itself, beside the defect."], "conventions": "Edges, levels and orbitals count from each functional's own valence edge of amorphous La₂O₃, where that layer comes nearest to the defect. A formation energy has the Fermi level there, and exchanges atoms with O₂ molecules. Atoms keep their numbers in the clean stack. The near atoms' places count from the defect's centre, with z across the layers. Each is at its periodic image nearest that, so a bond may cross the cell's edge. An IAO charge is an atom's charge in our DFT code's intrinsic atomic orbitals. A distortion includes any shift of whole layers against each other, which so small a cell can exaggerate.", "band_edges_eV": {"HSE06": {"amorphous La₂O₃": {"valence": 0.0, "conduction": 4.72}, "amorphous HfO₂": {"conduction": 4.84}}, "HISS": {"amorphous La₂O₃": {"valence": 0.0, "conduction": 5.35}, "amorphous HfO₂": {"valence": -0.86, "conduction": 5.49}}, "TASK": {"amorphous La₂O₃": {"valence": 0.0, "conduction": 4.85}, "amorphous HfO₂": {"valence": -0.72, "conduction": 4.6}}, "r²SCAN": {"amorphous La₂O₃": {"valence": 0.0, "conduction": 3.73}, "amorphous HfO₂": {"valence": -0.6, "conduction": 3.84}}}, "lowest held charges as the Fermi level rises through the gap of amorphous La₂O₃": {"HSE06": ["+2", "+1", "0", "−2"], "HISS": ["+2", "+1", "0", "−2"], "TASK": ["+2", "0", "−2"], "r²SCAN": ["+2", "0", "−2"]}, "charge_transition_levels": [{"charges": "+2/+1", "eV": {"HSE06": 0.62, "HISS": 0.98, "TASK": 1.09, "r²SCAN": 0.35}, "against amorphous La₂O₃": {"in the gap": ["HSE06", "HISS", "TASK", "r²SCAN"]}, "in_HSE06": {"both_charges_can_be_the_lowest": true, "mass_weighted_distortion_angstrom_root_u": 36.2, "note": "The two charges differ in their bonds, so the distortion and any relaxation energy include that rebonding, which may have a barrier.", "from the edges of amorphous La₂O₃, eV": {"over_valence": 0.62, "under_conduction": 4.1}, "from the edges of amorphous HfO₂, eV": {"over_valence": 1.33, "under_conduction": 4.22}}}, {"charges": "+2/0", "eV": {"HSE06": 0.8, "HISS": 1.15, "TASK": 0.48, "r²SCAN": 0.14}, "against amorphous La₂O₃": {"in the gap": ["HSE06", "HISS", "TASK", "r²SCAN"]}}, {"charges": "+1/0", "eV": {"HSE06": 0.97, "HISS": 1.33, "TASK": -0.13, "r²SCAN": -0.06}, "against amorphous La₂O₃": {"in the gap": ["HSE06", "HISS"], "under the valence edge": ["TASK", "r²SCAN"]}, "in_HSE06": {"both_charges_can_be_the_lowest": true, "mass_weighted_distortion_angstrom_root_u": 31.5, "note": "The two charges differ in their bonds, so the distortion and any relaxation energy include that rebonding, which may have a barrier.", "from the edges of amorphous La₂O₃, eV": {"over_valence": 0.97, "under_conduction": 3.75}, "from the edges of amorphous HfO₂, eV": {"over_valence": 1.69, "under_conduction": 3.87}, "at the fixed atoms of charge +1": {"vertical_level_eV": 2.57, "relaxation_energy_eV": 1.6}}}, {"charges": "0/−1", "eV": {"HSE06": 1.86, "HISS": 2.4, "TASK": 1.07, "r²SCAN": 0.93}, "against amorphous La₂O₃": {"in the gap": ["HSE06", "HISS", "TASK", "r²SCAN"]}, "in_HSE06": {"both_charges_can_be_the_lowest": false, "mass_weighted_distortion_angstrom_root_u": 8.0, "note": "The two charges differ in their bonds, so the distortion and any relaxation energy include that rebonding, which may have a barrier.", "from the edges of amorphous La₂O₃, eV": {"over_valence": 1.86, "under_conduction": 2.87}, "from the edges of amorphous HfO₂, eV": {"over_valence": 2.57, "under_conduction": 2.99}}}, {"charges": "0/−2", "eV": {"HSE06": 1.42, "HISS": 1.9, "TASK": 0.66, "r²SCAN": 0.68}, "against amorphous La₂O₃": {"in the gap": ["HSE06", "HISS", "TASK", "r²SCAN"]}, "in_HSE06": {"both_charges_can_be_the_lowest": true, "mass_weighted_distortion_angstrom_root_u": 13.2, "note": "The two charges differ in their bonds, so the distortion and any relaxation energy include that rebonding, which may have a barrier.", "from the edges of amorphous La₂O₃, eV": {"over_valence": 1.42, "under_conduction": 3.31}, "from the edges of amorphous HfO₂, eV": {"over_valence": 2.13, "under_conduction": 3.42}}}, {"charges": "−1/−2", "eV": {"HSE06": 0.98, "HISS": 1.4, "TASK": 0.25, "r²SCAN": 0.43}, "against amorphous La₂O₃": {"in the gap": ["HSE06", "HISS", "TASK", "r²SCAN"]}, "in_HSE06": {"both_charges_can_be_the_lowest": false, "mass_weighted_distortion_angstrom_root_u": 6.9, "note": "The two charges differ in their bonds, so the distortion and any relaxation energy include that rebonding, which may have a barrier.", "from the edges of amorphous La₂O₃, eV": {"over_valence": 0.98, "under_conduction": 3.74}, "from the edges of amorphous HfO₂, eV": {"over_valence": 1.69, "under_conduction": 3.86}, "at the fixed atoms of charge −1": {"vertical_level_eV": 2.74, "relaxation_energy_eV": 1.76}}}], "U = E(q+1) + E(q−1) − 2E(q), in eV, by q": {"+1": {"HSE06": 0.35, "HISS": 0.35, "TASK": -1.23, "r²SCAN": -0.41}, "0": {"HSE06": 0.88, "HISS": 1.07, "TASK": 1.2, "r²SCAN": 0.99}, "−1": {"HSE06": -0.88, "HISS": -1.0, "TASK": -0.82, "r²SCAN": -0.5}}, "charge_states": [{"charge": "+2", "formation_energy_eV": {"HSE06": -1.82, "HISS": -2.76}, "in_HSE06": {"net_spin_moment_mu_B": 0, "atoms": [{"atom": "O211", "bonds_angstrom": {"O79": 1.452, "La2": 2.462, "La7": 2.551, "La23": 2.971, "La36": 2.997}, "iao_charge": -0.4}, {"atom": "La3", "bonds_angstrom": {"O37": 2.273, "O49": 2.342, "O156": 2.448, "O67": 2.521, "O56": 2.543, "O166": 2.846, "O81": 3.062}, "iao_charge": 1.09, "iao_charge_in_the_clean_stack": 1.1}, {"atom": "O38", "bonds_angstrom": {"O51": 1.462, "La29": 2.459, "La10": 2.885}, "bond_angles_degrees": [74.1, 101.8, 142.8], "iao_charge": -0.39, "iao_charge_in_the_clean_stack": -0.69}, {"atom": "La4", "bonds_angstrom": {"O74": 2.345, "O166": 2.387, "O37": 2.401, "O40": 2.45, "O47": 2.461}, "iao_charge": 1.1, "iao_charge_in_the_clean_stack": 1.1}, {"atom": "O69", "bonds_angstrom": {"La20": 2.34, "La28": 2.394, "La13": 2.42, "La11": 2.908}, "bond_angles_degrees": [89.5, 95.7, 99.6, 108.5, 124.6, 124.9], "iao_charge": -0.72, "iao_charge_in_the_clean_stack": -0.72}, {"atom": "La13", "bonds_angstrom": {"O204": 2.284, "O37": 2.388, "O69": 2.42, "O41": 2.507, "O44": 2.548, "O76": 2.596}, "iao_charge": 1.06, "iao_charge_in_the_clean_stack": 1.11}, {"atom": "La23", "bonds_angstrom": {"O86": 2.265, "O138": 2.351, "O74": 2.37, "O51": 2.475, "O211": 2.971, "O52": 3.053}, "iao_charge": 1.14, "iao_charge_in_the_clean_stack": 1.11}, {"atom": "O44", "bonds_angstrom": {"La18": 2.403, "La13": 2.548, "La36": 2.584, "La6": 2.653, "La25": 3.129}, "iao_charge": -0.77, "iao_charge_in_the_clean_stack": -0.76}], "new_bonds_angstrom": {"La2–O211": 2.46, "La3–O81": 3.06, "La6–O184": 3.12, "La7–O211": 2.55, "La11–O69": 2.91, "La14–O59": 2.84, "La15–O71": 2.89, "La23–O52": 3.05, "La23–O211": 2.97, "La25–O44": 3.13, "La26–O64": 2.53, "La28–O61": 3.11, "La29–O75": 2.88, "La34–O41": 3.13, "La35–O80": 2.89, "La36–O211": 3.0, "O38–O51": 1.46, "O79–O211": 1.45}, "broken_bonds_angstrom": {"La3–O38": 3.57, "La4–O69": 3.42, "La13–O38": 3.42, "La23–O44": 3.61, "La28–O64": 4.0, "Hf92–O194": 3.18}, "largest_move_of_a_host_atom_angstrom": {"within 5 Å": 0.66, "beyond": 0.89}, "included_correction_for_periodic_images_eV": 0.16, "near_atoms_angstrom": {"O211": [1.02, 0.6, 0.07], "La23": [-1.76, -0.2, 0.74], "O51": [0.24, -1.13, 1.87], "O79": [1.18, 2.04, -0.04], "La36": [0.23, -1.38, -2.04], "O52": [-1.21, 0.76, -2.11], "O74": [-1.67, 2.06, 1.43], "O66": [2.18, -2.01, -0.72], "O38": [-0.81, -2.04, 2.32], "La34": [-1.15, 2.85, -0.96], "La2": [2.26, 0.96, 2.17], "O44": [-0.5, -3.34, -0.53], "O168": [1.62, 0.34, -3.07], "O138": [-3.25, -1.1, -0.84], "La7": [3.15, 0.94, -1.3], "La18": [1.25, -3.3, 1.12], "O86": [-3.75, -0.13, 1.81], "O40": [0.33, 1.21, 4.05], "La4": [-0.29, 3.27, 2.89], "La29": [0.26, -1.19, 4.36], "O47": [2.14, 3.28, 2.49], "O76": [0.09, 4.73, -0.29], "O204": [-3.46, -3.41, 1.16], "La25": [-3.34, -3.28, -1.84], "La20": [-4.15, 2.56, 1.6], "O56": [1.58, -3.17, 3.77], "La10": [-3.59, -2.14, 3.1], "La13": [-1.83, -4.99, 0.89], "La6": [-0.09, -5.1, -2.47], "O37": [-0.14, -5.36, 2.54], "O69": [-3.34, 4.67, 2.23], "O41": [-2.81, 5.47, -1.35], "O166": [-1.53, 3.81, 4.86], "O49": [-2.5, -3.98, 4.49], "La3": [-0.27, -4.65, 4.69], "O67": [-0.37, -2.64, 6.21], "O81": [1.42, 4.01, 5.71], "La11": [5.44, -4.67, 1.33], "La28": [-3.74, 4.98, 4.57], "O156": [0.01, -5.32, 7.03]}}, "higher_forms_without_the_electronic_search": {"r²SCAN": [{"eV_higher": 1.1, "net_spin_moment_mu_B": 0, "new_bonds_angstrom": {"La4–O211": 2.77, "La23–O204": 3.04, "La23–O211": 2.57, "La28–O61": 2.82, "La29–O74": 3.07, "La30–O74": 2.91, "La34–O69": 2.77, "La34–O211": 2.59, "O74–O211": 1.34}, "broken_bonds_angstrom": {"La28–O69": 4.04, "La34–O74": 3.78}}]}}, {"charge": "+1", "formation_energy_eV": {"HSE06": -1.2, "HISS": -1.78, "r²SCAN": -0.37}, "in_HSE06": {"net_spin_moment_mu_B": 1, "atoms": [{"atom": "O211", "bonds_angstrom": {"O74": 1.308, "La23": 2.499, "La34": 2.604, "La36": 2.728}, "bond_angles_degrees": [82.1, 87.6, 100.8, 108.3, 132.4, 148.3], "iao_charge": -0.2}, {"atom": "O74", "bonds_angstrom": {"O211": 1.308, "La2": 2.823, "La29": 3.125}, "bond_angles_degrees": [80.4, 108.2, 148.1], "iao_charge": -0.18, "iao_charge_in_the_clean_stack": -0.73}, {"atom": "La4", "bonds_angstrom": {"O69": 2.323, "O37": 2.349, "O47": 2.352, "O40": 2.436, "O166": 2.454}, "iao_charge": 1.06, "iao_charge_in_the_clean_stack": 1.1}, {"atom": "La13", "bonds_angstrom": {"O204": 2.385, "O76": 2.396, "O37": 2.458, "O69": 2.467, "O59": 2.571, "O41": 2.589}, "iao_charge": 1.14, "iao_charge_in_the_clean_stack": 1.11}, {"atom": "O38", "bonds_angstrom": {"La29": 2.204, "La23": 2.433, "La18": 2.503, "La3": 2.766, "La10": 3.009}, "iao_charge": -0.67, "iao_charge_in_the_clean_stack": -0.69}, {"atom": "O44", "bonds_angstrom": {"La23": 2.334, "La18": 2.492, "La36": 2.537, "La6": 3.091}, "bond_angles_degrees": [87.9, 96.0, 98.4, 116.2, 124.5, 134.7], "iao_charge": -0.77, "iao_charge_in_the_clean_stack": -0.76}, {"atom": "La14", "bonds_angstrom": {"O181": 2.306, "O79": 2.33, "O76": 2.337, "O57": 2.414, "O197": 2.463}, "iao_charge": 1.07, "iao_charge_in_the_clean_stack": 1.14}, {"atom": "O47", "bonds_angstrom": {"La4": 2.352, "La2": 2.407, "La21": 2.425}, "bond_angles_degrees": [98.1, 112.5, 141.7], "iao_charge": -0.77, "iao_charge_in_the_clean_stack": -0.78}], "new_bonds_angstrom": {"La2–O74": 2.82, "La13–O59": 2.57, "La15–O51": 2.39, "La20–O68": 3.14, "La21–O56": 2.52, "La23–O204": 2.43, "La23–O211": 2.5, "La29–O74": 3.12, "La34–O69": 2.55, "La34–O211": 2.6, "La35–O80": 3.01, "La36–O211": 2.73, "O74–O211": 1.31}, "broken_bonds_angstrom": {"La4–O74": 3.49, "La13–O38": 3.77, "La13–O44": 3.27, "La14–O47": 3.36, "La18–O66": 3.74, "La20–O74": 4.09, "La23–O51": 4.17, "La28–O69": 4.44, "La29–O56": 3.45, "La34–O74": 3.26}, "largest_move_of_a_host_atom_angstrom": {"within 5 Å": 2.01, "beyond": 1.14}, "hirshfeld_spins": {"O74": 0.52, "O211": 0.4}, "hyperfine_couplings_MHz": [{"atom": "O74", "isotope": "O-17", "isotropic": -48.9, "principal_values": [-242.3, 45.5, 50.0]}, {"atom": "O211", "isotope": "O-17", "isotropic": -38.4, "principal_values": [-189.3, 34.9, 39.4]}, {"atom": "La34", "isotope": "La-139", "isotropic": 9.9, "principal_values": [3.5, 3.6, 22.7]}, {"atom": "La36", "isotope": "La-139", "isotropic": 12.4, "principal_values": [8.2, 8.5, 20.4]}], "localised_orbitals": [{"eV": 1.98, "spin": "down", "filling": 0.0, "share_on_the_near_atoms": 0.97, "largest_shares": {"O74": 0.49, "O211": 0.39}}], "included_correction_for_periodic_images_eV": 0.06, "near_atoms_angstrom": {"O211": [-0.34, 0.04, 0.14], "O74": [-0.26, 0.16, 1.44], "La36": [0.29, -1.36, -2.11], "O79": [1.56, 2.1, 0.0], "La34": [-0.75, 2.41, -0.86], "La23": [-1.89, -1.82, 0.75], "O52": [-1.05, 0.58, -2.48], "O44": [-0.25, -3.08, -0.33], "O66": [2.56, -1.45, -1.11], "La2": [2.38, 0.9, 2.1], "O51": [1.83, -1.48, 2.6], "O168": [1.73, 0.48, -3.11], "La7": [3.27, 1.0, -1.35], "O69": [-1.74, 3.03, 1.41], "O138": [-3.36, -1.48, -1.04], "O38": [-0.86, -2.68, 2.78], "O86": [-3.72, -0.44, 1.66], "La18": [1.19, -3.57, 1.65], "O40": [0.03, 1.09, 4.24], "La29": [0.01, -1.26, 4.22], "La4": [-0.16, 3.23, 3.1], "O76": [-0.04, 4.74, -0.43], "O47": [2.18, 3.17, 2.88], "La14": [2.25, 4.31, -0.28], "O204": [-3.36, -3.69, 1.23], "O197": [3.97, 3.34, -1.76], "La10": [-3.81, -2.34, 3.29], "O181": [3.03, -4.7, 0.59], "La13": [-2.04, 5.39, 0.72], "La6": [-0.27, -5.22, -2.56], "O37": [-0.33, 5.5, 2.48], "O59": [-4.39, 4.36, 0.64], "O57": [2.1, -5.46, -2.35], "O41": [-2.75, -5.48, -1.76], "O166": [-1.55, 3.94, 4.99], "La3": [-0.59, -4.69, 4.66], "La21": [3.29, 4.8, 4.28]}}, "higher_forms_without_the_electronic_search": {"HSE06": [{"eV_higher": 0.68, "net_spin_moment_mu_B": 1, "new_bonds_angstrom": {"La2–O211": 2.52, "La4–O211": 2.7, "La11–O69": 2.69, "La13–O74": 2.53, "La14–O59": 2.83, "La15–O51": 2.46, "La20–O68": 3.05, "La21–O56": 2.57, "La23–O204": 2.51, "La34–O211": 2.55, "La35–O80": 2.95, "O79–O211": 1.46}, "broken_bonds_angstrom": {"La4–O69": 3.81, "La13–O38": 3.39, "La18–O66": 3.45, "La23–O51": 4.14, "La23–O74": 4.81, "La29–O56": 3.32}}], "r²SCAN": [{"eV_higher": 0.15, "net_spin_moment_mu_B": 1, "new_bonds_angstrom": {"La2–O211": 2.56, "La4–O211": 2.72, "La11–O69": 2.62, "La13–O74": 2.54, "La14–O59": 2.73, "La15–O51": 2.49, "La15–O71": 3.06, "La20–O68": 2.94, "La21–O56": 2.59, "La23–O204": 2.61, "La34–O211": 2.59, "La35–O80": 2.92, "O79–O211": 1.49}, "broken_bonds_angstrom": {"La4–O69": 3.87, "La13–O38": 3.38, "La18–O66": 3.32, "La23–O51": 4.13, "La23–O74": 4.71, "La29–O56": 3.28, "La30–O158": 3.4}}, {"eV_higher": 0.26, "net_spin_moment_mu_B": 1, "new_bonds_angstrom": {"La4–O211": 2.67, "La23–O211": 2.58, "La26–O64": 2.7, "La28–O61": 2.71, "La29–O74": 3.12, "La30–O74": 2.86, "La34–O69": 2.82, "La34–O211": 2.59, "La35–O80": 3.01, "O74–O211": 1.35}, "broken_bonds_angstrom": {"La28–O64": 3.67, "La28–O69": 4.02, "La30–O158": 3.4, "La34–O74": 3.75, "Hf92–O194": 3.0}}, {"eV_higher": 0.3, "net_spin_moment_mu_B": 1, "new_bonds_angstrom": {"La2–O211": 2.52, "La7–O211": 2.56, "La23–O211": 3.01, "La26–O64": 2.6, "La29–O75": 2.96, "La35–O80": 2.99, "La36–O211": 2.89, "O79–O211": 1.47}, "broken_bonds_angstrom": {"La23–O44": 3.25, "La28–O64": 3.89, "Hf92–O194": 2.97}}]}}, {"charge": "0", "formation_energy_eV": {"HSE06": -0.22, "HISS": -0.45, "r²SCAN": -0.43}, "in_HSE06": {"net_spin_moment_mu_B": 0, "atoms": [{"atom": "O211", "bonds_angstrom": {"La23": 2.281, "La36": 2.413, "La34": 2.462}, "bond_angles_degrees": [96.6, 100.4, 126.7], "iao_charge": -0.75}, {"atom": "La1", "bonds_angstrom": {"O54": 2.266, "O73": 2.282, "O70": 2.349, "O57": 2.37, "O66": 2.67, "O184": 2.72}, "iao_charge": 1.05, "iao_charge_in_the_clean_stack": 1.05}, {"atom": "O181", "bonds_angstrom": {"La14": 2.308, "La18": 2.352, "La11": 2.459, "La21": 2.811}, "bond_angles_degrees": [94.1, 99.7, 99.9, 107.6, 119.5, 137.5], "iao_charge": -0.72, "iao_charge_in_the_clean_stack": -0.72}, {"atom": "La4", "bonds_angstrom": {"O37": 2.313, "O47": 2.332, "O166": 2.368, "O40": 2.466, "O74": 2.516}, "iao_charge": 1.08, "iao_charge_in_the_clean_stack": 1.1}, {"atom": "O69", "bonds_angstrom": {"La13": 2.374, "La28": 2.418, "La20": 2.445, "La11": 2.468}, "bond_angles_degrees": [99.1, 101.6, 105.4, 106.8, 110.8, 132.0], "iao_charge": -0.7, "iao_charge_in_the_clean_stack": -0.72}, {"atom": "La6", "bonds_angstrom": {"O207": 2.297, "O76": 2.298, "O57": 2.365, "O83": 2.714, "O66": 2.724, "O44": 2.754, "O41": 2.779}, "iao_charge": 1.12, "iao_charge_in_the_clean_stack": 1.12}, {"atom": "O46", "bonds_angstrom": {"La12": 2.205, "La36": 2.362, "La25": 2.554}, "bond_angles_degrees": [103.6, 122.3, 130.8]}, {"atom": "La7", "bonds_angstrom": {"O70": 2.253, "O197": 2.304, "O79": 2.384, "O68": 2.4, "O168": 2.649, "O159": 2.78}, "iao_charge": 1.06, "iao_charge_in_the_clean_stack": 1.03}], "new_bonds_angstrom": {"La1–O70": 2.35, "La3–O81": 2.98, "La5–O207": 3.14, "La6–O66": 2.72, "La7–O159": 2.78, "La11–O69": 2.47, "La13–O74": 2.64, "La14–O59": 2.54, "La15–O51": 2.44, "La15–O71": 2.96, "La21–O56": 2.6, "La21–O181": 2.81, "La23–O204": 2.66, "La23–O211": 2.28, "La24–O70": 2.89, "La25–O204": 2.86, "La26–O47": 2.62, "La27–O50": 2.84, "La34–O211": 2.46, "La35–O80": 2.84, "La36–O211": 2.41, "O44–O66": 1.46}, "broken_bonds_angstrom": {"La1–O181": 4.09, "La4–O69": 3.84, "La6–O46": 3.54, "La7–O66": 5.07, "La13–O38": 3.57, "La14–O47": 3.97, "La23–O51": 4.0, "La23–O74": 4.17, "La33–O70": 3.95, "La34–O159": 4.49}, "largest_move_of_a_host_atom_angstrom": {"within 5 Å": 1.75, "beyond": 1.44}, "included_correction_for_periodic_images_eV": -0.01, "near_atoms_angstrom": {"O211": [0.0, 0.0, 0.0], "La23": [-1.68, -1.3, 0.82], "La36": [0.2, -1.11, -2.13], "La34": [-0.18, 2.34, -0.74], "O52": [-1.07, 0.95, -2.53], "O79": [1.97, 2.24, 0.14], "La2": [2.29, 0.66, 2.09], "O44": [-0.32, -3.17, -0.45], "O66": [1.09, -3.14, -0.8], "O168": [1.76, 0.52, -2.91], "O74": [-1.77, 2.86, 0.98], "O51": [1.93, -1.69, 2.5], "O138": [-3.27, -1.25, -1.01], "O38": [-0.85, -2.62, 2.66], "O86": [-3.56, -0.38, 1.76], "La7": [3.66, 1.22, -1.2], "O40": [-0.02, 0.85, 4.05], "O46": [-1.58, -2.21, -3.22], "La4": [-0.3, 3.07, 3.01], "La18": [1.17, -3.78, 1.75], "O68": [4.31, 0.62, 1.03], "O207": [0.4, 3.58, -2.74], "O70": [4.14, -0.92, -1.7], "O47": [1.99, 2.77, 3.33], "O184": [1.58, -2.45, -3.79], "O76": [0.32, 4.86, -0.21], "La20": [-4.08, 2.39, 1.44], "O159": [-4.63, 1.76, -0.99], "La1": [3.48, -3.16, -1.99], "La25": [-3.45, -3.39, -1.94], "La14": [2.76, 4.42, -0.19], "O197": [3.94, 3.31, -2.13], "La6": [0.08, -5.19, -2.29], "La13": [-1.91, 5.49, 0.84], "O37": [-0.28, 5.36, 2.63], "La12": [-2.44, -1.92, -5.24], "O181": [3.08, -5.13, 1.58], "O57": [2.45, -5.28, -2.25], "O41": [-2.58, 5.49, -1.58], "O69": [-3.69, 4.68, 2.19], "O166": [-1.51, 3.68, 4.95], "O73": [5.41, -3.61, -0.86], "O54": [4.48, -2.72, -3.98], "O83": [0.2, -5.0, -4.99], "La21": [3.19, 4.85, 4.19], "La11": [-5.48, -4.81, 1.41], "La28": [-4.04, 4.7, 4.58]}}, "higher_forms_without_the_electronic_search": {"HSE06": [{"eV_higher": 0.16, "net_spin_moment_mu_B": 0, "new_bonds_angstrom": {"La2–O211": 2.5, "La4–O211": 2.74, "La11–O69": 2.44, "La13–O74": 2.5, "La14–O59": 2.72, "La15–O51": 2.48, "La15–O71": 2.47, "La21–O56": 2.51, "La23–O204": 2.5, "La28–O61": 3.08, "La34–O211": 2.56, "La35–O80": 2.93, "O79–O211": 1.46}, "broken_bonds_angstrom": {"La4–O69": 4.13, "La13–O38": 3.54, "La15–O75": 3.27, "La18–O66": 3.61, "La23–O51": 4.26, "La23–O74": 4.66, "La29–O56": 3.33, "La30–O158": 3.44}}], "r²SCAN": [{"eV_higher": 0.17, "net_spin_moment_mu_B": 0, "new_bonds_angstrom": {"La2–O211": 2.55, "La4–O211": 2.78, "La11–O69": 2.44, "La13–O74": 2.53, "La14–O59": 2.68, "La15–O51": 2.51, "La15–O71": 2.55, "La21–O56": 2.55, "La23–O204": 2.62, "La23–O211": 3.11, "La28–O61": 3.03, "La34–O211": 2.6, "La35–O80": 2.88, "O79–O211": 1.49}, "broken_bonds_angstrom": {"La4–O69": 4.13, "La13–O38": 3.47, "La18–O66": 3.5, "La23–O51": 4.15, "La23–O74": 4.57, "La29–O56": 3.24, "La30–O158": 3.44}}, {"eV_higher": 0.26, "net_spin_moment_mu_B": 0, "new_bonds_angstrom": {"La4–O79": 2.99, "La11–O69": 2.45, "La13–O74": 2.62, "La14–O59": 2.67, "La15–O51": 2.48, "La15–O71": 2.53, "La21–O56": 2.52, "La23–O204": 2.64, "La23–O211": 2.54, "La24–O70": 2.81, "La35–O80": 2.87, "La36–O211": 3.05, "O79–O211": 1.49}, "broken_bonds_angstrom": {"La4–O69": 4.14, "La13–O38": 3.49, "La18–O66": 3.54, "La23–O51": 4.19, "La23–O74": 4.45, "La29–O56": 3.28, "La30–O158": 3.53}}, {"eV_higher": 0.33, "net_spin_moment_mu_B": 0, "new_bonds_angstrom": {"La2–O211": 2.8, "La4–O211": 2.62, "La15–O51": 2.51, "La21–O56": 2.67, "La23–O204": 3.08, "La24–O70": 2.57, "La28–O61": 2.96, "La30–O74": 2.9, "La34–O69": 2.6, "La34–O211": 2.63, "La35–O80": 2.99, "O74–O211": 1.49}, "broken_bonds_angstrom": {"La8–O70": 3.21, "La13–O38": 3.32, "La18–O66": 3.37, "La23–O51": 4.04, "La28–O69": 4.19, "La29–O56": 3.32, "La30–O158": 3.55, "La34–O74": 3.46}}, {"eV_higher": 0.42, "net_spin_moment_mu_B": 0, "new_bonds_angstrom": {"La4–O81": 3.09, "La4–O211": 2.55, "La11–O69": 2.62, "La14–O59": 2.68, "La15–O71": 2.72, "La20–O68": 2.94, "La23–O204": 2.94, "La23–O211": 2.68, "La34–O211": 2.52, "O74–O211": 1.49}, "broken_bonds_angstrom": {"La4–O69": 3.97, "La14–O47": 3.17, "La23–O74": 3.86}}, {"eV_higher": 0.56, "net_spin_moment_mu_B": 0, "new_bonds_angstrom": {"La2–O211": 2.56, "La7–O211": 2.56, "La36–O211": 2.9, "O79–O211": 1.47}}]}}, {"charge": "−1", "formation_energy_eV": {"HSE06": 1.64, "HISS": 1.95, "r²SCAN": 0.51}, "in_HSE06": {"net_spin_moment_mu_B": 1, "atoms": [{"atom": "O211", "bonds_angstrom": {"La23": 2.282, "La36": 2.419, "La34": 2.456}, "bond_angles_degrees": [95.1, 105.0, 127.3], "iao_charge": -0.75}, {"atom": "O44", "bonds_angstrom": {"La23": 2.543, "La6": 2.656, "La36": 2.749, "La13": 2.76, "La25": 2.814}, "iao_charge": -0.6, "iao_charge_in_the_clean_stack": -0.76}, {"atom": "O66", "bonds_angstrom": {"La1": 2.441, "La36": 2.506, "La18": 2.54, "La6": 2.8}, "bond_angles_degrees": [94.0, 94.5, 102.9, 103.1, 120.0, 131.7], "iao_charge": -0.62, "iao_charge_in_the_clean_stack": -0.73}, {"atom": "La1", "bonds_angstrom": {"O73": 2.282, "O54": 2.3, "O57": 2.382, "O70": 2.421, "O66": 2.441, "O184": 2.766}, "iao_charge": 1.04, "iao_charge_in_the_clean_stack": 1.05}, {"atom": "O181", "bonds_angstrom": {"La14": 2.315, "La18": 2.354, "La11": 2.482, "La21": 2.747}, "bond_angles_degrees": [94.4, 98.9, 104.1, 107.1, 119.0, 134.6], "iao_charge": -0.72, "iao_charge_in_the_clean_stack": -0.72}, {"atom": "La4", "bonds_angstrom": {"O37": 2.294, "O47": 2.351, "O166": 2.394, "O74": 2.395, "O40": 2.501}, "iao_charge": 1.07, "iao_charge_in_the_clean_stack": 1.1}, {"atom": "O69", "bonds_angstrom": {"La13": 2.398, "La28": 2.405, "La20": 2.406, "La11": 2.47}, "bond_angles_degrees": [98.5, 102.4, 105.2, 107.3, 111.2, 131.3], "iao_charge": -0.69, "iao_charge_in_the_clean_stack": -0.72}, {"atom": "La6", "bonds_angstrom": {"O76": 2.234, "O57": 2.338, "O207": 2.392, "O44": 2.656, "O66": 2.8, "O83": 2.823, "O41": 3.03}, "iao_charge": 1.11, "iao_charge_in_the_clean_stack": 1.12}], "new_bonds_angstrom": {"La1–O70": 2.42, "La3–O81": 3.0, "La5–O207": 3.07, "La6–O66": 2.8, "La11–O69": 2.47, "La13–O74": 2.68, "La14–O59": 2.5, "La15–O51": 2.45, "La15–O71": 2.97, "La18–O76": 3.05, "La21–O56": 2.59, "La21–O181": 2.75, "La23–O204": 2.67, "La23–O211": 2.28, "La24–O70": 2.76, "La25–O44": 2.81, "La25–O204": 2.91, "La26–O47": 2.59, "La27–O50": 2.83, "La34–O211": 2.46, "La35–O80": 2.84, "La36–O211": 2.42}, "broken_bonds_angstrom": {"La1–O181": 4.12, "La4–O69": 3.88, "La6–O46": 3.69, "La7–O66": 4.6, "La13–O38": 3.41, "La14–O47": 3.88, "La23–O51": 4.0, "La23–O74": 4.29, "La33–O70": 3.81, "La34–O159": 3.83}, "largest_move_of_a_host_atom_angstrom": {"within 5 Å": 1.7, "beyond": 1.33}, "hirshfeld_spins": {"O44": 0.5, "O66": 0.43}, "hyperfine_couplings_MHz": [{"atom": "O44", "isotope": "O-17", "isotropic": -76.3, "principal_values": [-241.5, 5.7, 7.0]}, {"atom": "O66", "isotope": "O-17", "isotropic": -74.1, "principal_values": [-220.0, -1.8, -0.6]}, {"atom": "La1", "isotope": "La-139", "isotropic": 76.3, "principal_values": [52.5, 53.1, 123.2]}, {"atom": "La36", "isotope": "La-139", "isotropic": -31.0, "principal_values": [-33.8, -30.3, -29.0]}], "localised_orbitals": [{"eV": 2.48, "spin": "down", "filling": 0.0, "share_on_the_near_atoms": 0.84, "largest_shares": {"O44": 0.43, "O66": 0.38}}], "included_correction_for_periodic_images_eV": -0.01, "near_atoms_angstrom": {"O211": [-0.09, 0.0, -0.03], "La23": [-1.72, -1.35, 0.82], "La36": [0.15, -1.23, -2.1], "La34": [-0.31, 2.35, -0.72], "O79": [1.82, 2.24, 0.2], "O52": [-1.09, 0.96, -2.56], "La2": [2.28, 0.68, 2.1], "O66": [1.37, -3.0, -0.8], "O168": [1.7, 0.43, -2.93], "O44": [-0.86, -3.29, -0.58], "O51": [1.9, -1.65, 2.51], "O74": [-1.67, 2.94, 1.13], "O138": [-3.32, -1.24, -0.99], "La7": [3.35, 1.13, -1.29], "O38": [-0.82, -2.67, 2.64], "O86": [-3.62, -0.43, 1.79], "O40": [0.03, 0.86, 4.05], "La18": [1.19, -3.73, 1.63], "La4": [-0.23, 3.13, 3.03], "O207": [0.46, 3.56, -2.7], "O70": [4.23, -0.86, -1.86], "O184": [1.53, -2.52, -3.8], "O47": [2.08, 2.79, 3.35], "La20": [-3.99, 2.47, 1.45], "O76": [0.36, 4.94, -0.17], "La1": [3.5, -3.16, -1.97], "La25": [-3.35, -3.4, -1.89], "La14": [2.79, 4.36, -0.13], "La6": [0.19, -5.12, -2.19], "La13": [-1.88, -5.4, 0.88], "O37": [-0.23, 5.39, 2.63], "O181": [3.07, -5.15, 1.61], "O41": [-2.72, 5.39, -1.49], "O57": [2.52, -5.32, -2.19], "O69": [-3.67, 4.73, 2.22], "O166": [-1.49, 3.72, 4.98], "O73": [5.45, -3.55, -0.83], "O54": [4.43, -2.76, -4.04], "O83": [0.17, -5.01, -5.01], "La21": [3.21, 4.89, 4.18], "La11": [-5.48, -4.79, 1.41], "La28": [-4.02, 4.74, 4.6]}}, "higher_forms_without_the_electronic_search": {"r²SCAN": [{"eV_higher": 0.21, "net_spin_moment_mu_B": 1, "new_bonds_angstrom": {"La2–O211": 2.84, "La11–O69": 2.49, "La13–O74": 2.65, "La14–O59": 2.74, "La15–O51": 2.46, "La15–O71": 2.68, "La21–O56": 2.54, "La23–O204": 2.6, "La23–O211": 2.36, "La34–O211": 2.66, "La35–O80": 2.84, "La36–O211": 2.82}, "broken_bonds_angstrom": {"La4–O69": 4.04, "La13–O38": 3.5, "La18–O66": 3.6, "La23–O51": 4.08, "La23–O74": 4.45, "La29–O56": 3.21, "La30–O158": 3.4}}, {"eV_higher": 0.26, "net_spin_moment_mu_B": 1, "new_bonds_angstrom": {"La2–O211": 2.58, "La4–O211": 2.96, "La11–O69": 2.46, "La13–O74": 2.49, "La14–O59": 2.7, "La15–O51": 2.49, "La15–O71": 2.6, "La21–O56": 2.55, "La23–O204": 2.8, "La23–O211": 2.52, "La34–O211": 2.62, "La35–O80": 2.85}, "broken_bonds_angstrom": {"La4–O69": 4.12, "La13–O38": 3.43, "La18–O66": 3.62, "La23–O51": 4.01, "La23–O74": 4.47, "La29–O56": 3.19}}]}}, {"charge": "−2", "formation_energy_eV": {"HSE06": 2.62, "HISS": 3.35, "r²SCAN": 0.94}, "in_HSE06": {"net_spin_moment_mu_B": 0, "atoms": [{"atom": "O211", "bonds_angstrom": {"La23": 2.293, "La34": 2.389, "La36": 2.423}, "bond_angles_degrees": [94.0, 107.6, 128.1], "iao_charge": -0.74}, {"atom": "La1", "bonds_angstrom": {"O66": 2.282, "O73": 2.284, "O54": 2.348, "O57": 2.413, "O70": 2.57, "O184": 2.77}, "iao_charge": 1.01, "iao_charge_in_the_clean_stack": 1.05}, {"atom": "O181", "bonds_angstrom": {"La14": 2.316, "La18": 2.377, "La11": 2.477, "La21": 2.707}, "bond_angles_degrees": [94.1, 100.1, 105.0, 108.9, 120.6, 129.6], "iao_charge": -0.72, "iao_charge_in_the_clean_stack": -0.72}, {"atom": "La4", "bonds_angstrom": {"O37": 2.259, "O74": 2.336, "O47": 2.365, "O166": 2.413, "O40": 2.531}, "iao_charge": 1.05, "iao_charge_in_the_clean_stack": 1.1}, {"atom": "O69", "bonds_angstrom": {"La20": 2.375, "La28": 2.389, "La13": 2.44, "La11": 2.472}, "bond_angles_degrees": [98.5, 102.9, 106.8, 107.6, 109.8, 129.8], "iao_charge": -0.69, "iao_charge_in_the_clean_stack": -0.72}, {"atom": "La6", "bonds_angstrom": {"O76": 2.214, "O207": 2.33, "O57": 2.365, "O44": 2.763, "O83": 2.796, "O41": 2.92}, "iao_charge": 1.11, "iao_charge_in_the_clean_stack": 1.12}, {"atom": "O46", "bonds_angstrom": {"La12": 2.159, "La36": 2.378, "La25": 2.488}, "bond_angles_degrees": [109.4, 111.0, 139.4], "iao_charge": -0.68}, {"atom": "La7", "bonds_angstrom": {"O70": 2.235, "O197": 2.299, "O68": 2.367, "O168": 2.386, "O79": 2.467}, "iao_charge": 1.02, "iao_charge_in_the_clean_stack": 1.03}], "new_bonds_angstrom": {"La1–O70": 2.57, "La3–O81": 3.0, "La11–O69": 2.47, "La13–O74": 2.75, "La14–O59": 2.6, "La15–O51": 2.43, "La15–O71": 3.05, "La18–O76": 2.86, "La21–O56": 2.55, "La21–O181": 2.71, "La23–O204": 2.62, "La23–O211": 2.29, "La24–O70": 2.64, "La25–O44": 2.45, "La26–O47": 2.56, "La27–O50": 2.86, "La34–O211": 2.39, "La35–O80": 2.8, "La36–O211": 2.42}, "broken_bonds_angstrom": {"La1–O181": 4.14, "La4–O69": 3.88, "La6–O46": 3.72, "La7–O66": 4.06, "La13–O38": 3.22, "La14–O47": 3.88, "La18–O44": 3.23, "La23–O51": 4.09, "La23–O74": 4.42, "La33–O70": 3.6, "La34–O159": 3.34}, "largest_move_of_a_host_atom_angstrom": {"within 5 Å": 1.68, "beyond": 1.35}, "included_correction_for_periodic_images_eV": 0.09, "near_atoms_angstrom": {"O211": [-0.21, -0.01, -0.01], "La34": [-0.46, 2.26], "La36": [0.18, -1.35, -2.0], "La23": [-1.82, -1.42, 0.81], "O79": [1.71, 2.26, 0.21], "O52": [-1.14, 0.9, -2.58], "La2": [2.26, 0.7, 2.1], "O66": [1.78, -2.62, -0.65], "O168": [1.67, 0.4, -2.94], "O44": [-1.13, -3.26, -0.68], "O51": [1.87, -1.61, 2.57], "O74": [-1.65, 2.98, 1.18], "La7": [3.27, 1.1, -1.31], "O138": [-3.43, -1.24, -0.97], "O38": [-0.79, -2.74, 2.56], "La18": [1.27, -3.62, 1.45], "O40": [0.05, 0.86, 4.07], "O86": [-3.73, -0.48, 1.82], "O46": [-1.68, -2.09, -3.27], "O68": [4.14, 0.58, 0.82], "La4": [-0.22, 3.15, 3.02], "O207": [0.32, 3.53, -2.64], "O184": [1.52, -2.58, -3.78], "O70": [4.33, -0.74, -2.0], "O47": [2.1, 2.8, 3.36], "La20": [-3.97, 2.53, 1.45], "La25": [-3.27, -3.39, -1.87], "La14": [2.72, 4.35, -0.14], "La1": [3.54, -3.19, -1.99], "O76": [0.42, 5.16, -0.14], "O197": [3.93, 3.17, -2.07], "La6": [0.09, -5.19, -2.23], "La13": [-1.85, -5.29, 0.91], "O37": [-0.22, 5.38, 2.65], "La12": [-2.47, -1.92, -5.27], "O41": [-2.7, 5.34, -1.52], "O181": [3.06, -5.18, 1.61], "O57": [2.45, -5.33, -2.21], "O69": [-3.66, 4.75, 2.23], "O166": [-1.48, 3.72, 5.0], "O73": [5.45, -3.59, -0.8], "O54": [4.44, -2.72, -4.1], "O83": [0.14, -5.02, -5.02], "La21": [3.21, 4.92, 4.16], "La11": [5.5, -4.81, 1.41], "La28": [-4.0, 4.75, 4.59]}}, "higher_forms_without_the_electronic_search": {"r²SCAN": [{"eV_higher": 0.03, "net_spin_moment_mu_B": 0, "new_bonds_angstrom": {"La1–O70": 2.67, "La3–O81": 2.97, "La5–O207": 3.12, "La11–O69": 2.47, "La13–O74": 2.72, "La14–O59": 2.62, "La15–O51": 2.46, "La15–O71": 2.94, "La18–O76": 2.96, "La21–O56": 2.54, "La21–O181": 2.74, "La23–O204": 2.64, "La23–O211": 2.29, "La24–O70": 2.69, "La25–O44": 2.57, "La26–O47": 2.59, "La34–O211": 2.42, "La35–O80": 2.76, "La36–O211": 2.46}, "broken_bonds_angstrom": {"La1–O181": 4.13, "La4–O69": 3.91, "La6–O46": 3.54, "La7–O66": 3.88, "La13–O38": 3.2, "La14–O47": 3.86, "La23–O51": 4.04, "La23–O74": 4.37, "La33–O70": 3.4, "La34–O159": 3.32}}, {"eV_higher": 0.08, "net_spin_moment_mu_B": 0, "new_bonds_angstrom": {"La3–O81": 3.0, "La5–O207": 2.93, "La11–O69": 2.47, "La13–O74": 2.66, "La14–O59": 2.67, "La15–O51": 2.48, "La15–O71": 2.88, "La21–O56": 2.57, "La21–O181": 2.73, "La23–O204": 2.64, "La23–O211": 2.26, "La26–O47": 2.61, "La34–O211": 2.42, "La35–O80": 2.81, "La36–O211": 2.44}, "broken_bonds_angstrom": {"La1–O181": 4.15, "La4–O69": 3.97, "La13–O38": 3.4, "La14–O47": 3.78, "La18–O66": 3.7, "La23–O51": 3.93, "La23–O74": 4.4}}, {"eV_higher": 0.15, "net_spin_moment_mu_B": 0, "new_bonds_angstrom": {"La2–O211": 2.51, "La3–O81": 2.94, "La4–O211": 2.72, "La7–O159": 2.86, "La11–O69": 2.5, "La13–O74": 2.42, "La14–O59": 2.52, "La15–O51": 2.46, "La15–O71": 2.63, "La18–O76": 3.06, "La19–O70": 2.65, "La20–O68": 2.76, "La21–O56": 2.54, "La23–O204": 3.06, "La23–O211": 2.34, "La24–O70": 2.39, "La25–O204": 2.87, "La26–O47": 2.78, "La27–O50": 2.85, "La34–O211": 2.5, "La35–O80": 2.87}, "broken_bonds_angstrom": {"La2–O40": 3.3, "La4–O69": 3.97, "La8–O70": 3.89, "La13–O38": 3.55, "La13–O44": 3.62, "La14–O47": 4.01, "La18–O66": 4.18, "La23–O51": 3.89, "La23–O74": 4.15, "La34–O159": 4.31}}, {"eV_higher": 0.2, "net_spin_moment_mu_B": 0, "new_bonds_angstrom": {"La11–O69": 2.53, "La13–O74": 2.66, "La14–O59": 2.72, "La15–O51": 2.48, "La15–O71": 2.86, "La21–O56": 2.56, "La23–O204": 2.66, "La23–O211": 2.24, "La26–O47": 2.69, "La34–O211": 2.42, "La35–O80": 2.84, "La36–O211": 2.45}, "broken_bonds_angstrom": {"La4–O69": 3.97, "La13–O38": 3.45, "La14–O47": 3.92, "La18–O66": 3.62, "La23–O51": 3.95, "La23–O74": 4.39}}, {"eV_higher": 0.34, "net_spin_moment_mu_B": 0, "new_bonds_angstrom": {"La2–O211": 2.53, "La4–O211": 2.97, "La11–O69": 2.49, "La13–O74": 2.43, "La14–O59": 2.61, "La15–O51": 2.48, "La15–O71": 2.74, "La21–O56": 2.55, "La23–O204": 2.93, "La23–O211": 2.3, "La25–O204": 2.88, "La26–O47": 2.85, "La27–O50": 2.87, "La34–O211": 2.51, "La35–O80": 2.85}, "broken_bonds_angstrom": {"La4–O69": 4.02, "La13–O38": 3.34, "La13–O44": 3.19, "La14–O47": 3.86, "La18–O66": 3.74, "La23–O51": 3.83, "La23–O74": 4.38}}]}}], "to_add_to_HSE06's_formation_energies_eV": {"with O from amorphous La₂O₃ that is in equilibrium with the element La": 5.65}, "agreement_of_the_functionals": {"formation_energies_of_one_sign": "5 of 5"}, "run_times": ["r²SCAN relaxation in our DFT code (210 atoms): 86 s on 16 vCPUs (AMD EPYC).", "search of the defect's forms with the learned potential PET-MAD, 2 runs (211 atoms): 281 to 512 s each on 16 vCPUs (AMD EPYC, Intel Xeon).", "r²SCAN single point with a search for lower states in our DFT code (210 atoms): 409 s on 16 vCPUs (AMD EPYC).", "r²SCAN rough single points on the proposed forms in our DFT code, 8 runs (211 atoms): 201 to 355 s each on 16 vCPUs (AMD EPYC 9755, Intel Xeon 6975P-C, Intel Xeon Platinum 8488C).", "r²SCAN relaxation in our DFT code, 39 runs (210 to 211 atoms): 13 to 45 s each on one H100.", "relaxations with a learned potential, and not DFT, 8 runs (211 atoms): 10 to 22 s each on one shared H100.", "r²SCAN single point with a search for lower states in our DFT code, 8 runs (211 atoms): 16 to 17 s each on one H100.", "HSE06 relaxation in our DFT code, 2 runs (210 to 420 atoms): 26 to 34 s each on one H200.", "HSE06 single point with a search for lower states in our DFT code (210 atoms): 53 s on one H200.", "HSE06 relaxation in our DFT code, 14 runs (211 to 421 atoms): 23 to 204 s each on one H100.", "HSE06 single point with a search for lower states in our DFT code, 7 runs (211 atoms): 54 to 67 s each on one H100.", "HISS single point with a search for lower states in our DFT code, 5 runs (211 atoms): 73 to 80 s each on one H100.", "HISS single point with a search for lower states in our DFT code (210 atoms): 81 s on one H200.", "TASK single point with a search for lower states in our DFT code, 5 runs (211 atoms): 16 to 20 s each on one H100.", "TASK single point with a search for lower states in our DFT code (210 atoms): 364 s on 16 vCPUs (AMD EPYC)."]}